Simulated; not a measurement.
{"formula": "BaAg2S2", "space_group": "P-3m1", "property": "Seebeck coefficient against doping and temperature", "of": {"carriers": "holes"}, "method": {"name": "Boltzmann equation at a constant relaxation time, on HSE06's bands with spin–orbit coupling, as our own script fitted them to its levels and r²SCAN's", "program": "The DFT code and BoltzTraP2 26.3.1"}, "notes": ["BoltzTraP2 interpolated the bands from 122 k-points that symmetry leaves distinct, and misses further points near the edges by about 3 meV.", "Each mass is that of one parabolic band with as many holes and the same conductivity or Seebeck coefficient.", "The values without an axis are for grains of all orientations side by side.", "While one sign of carrier conducts, the coefficient depends on how the relaxation time changes with energy, and not on its length. The second set of values has scattering in proportion to the density of states, which in doped crystals missed measurements by more, nearly always falling short, and sometimes had the wrong sign.", "Doping only moves the Fermi level in the static crystal's bands, which is crude at 10²¹ per cm³. Phonon drag and polarons are left out, and whether the crystal can be so doped or so heated isn't calculated.", "The remaining notes are on the crystal's structure and ground state.", "A real form can lie above another if it is made at high pressure or temperature. DFT can also misrank two forms, as r²SCAN puts rutile above anatase, and hcp Co above bcc.", "r²SCAN puts Cu's and Ag's filled d levels too high, so such a compound's gap is typically 0.6 to 1.1 eV too narrow, and can close."], "caution": "Some of these results are doubtful; see the notes after them.", "values": {"net_doping_per_cm3": [1e+18, 1e+19, 1e+20, 1e+21], "seebeck_coefficient_microvolt_per_K": {"300 K": [548, 353, 183, 85], "600 K": [690, 493, 303, 145], "900 K": [762, 564, 368, 188]}, "seebeck_coefficient_with_scattering_by_density_of_states_microvolt_per_K": {"300 K": [434, 245, 93, 51], "600 K": [575, 378, 196, 82], "900 K": [657, 460, 268, 114]}, "seebeck_coefficient_by_axis_microvolt_per_K": {"a": {"300 K": [540, 345, 174, 87], "600 K": [684, 487, 298, 147], "900 K": [761, 563, 368, 191]}, "c": {"300 K": [569, 375, 208, 83], "600 K": [704, 507, 314, 142], "900 K": [764, 566, 369, 183]}}, "conductivity_over_relaxation_time_1e18_per_ohm_m_s": {"300 K": [0.031, 0.31, 2.8, 25], "600 K": [0.026, 0.26, 2.6, 25], "900 K": [0.025, 0.25, 2.4, 23]}, "conductivity_over_relaxation_time_by_axis_1e18_per_ohm_m_s": {"a": {"300 K": [0.035, 0.34, 3.1, 24], "600 K": [0.028, 0.27, 2.7, 25], "900 K": [0.025, 0.25, 2.5, 24]}, "c": {"300 K": [0.024, 0.24, 2.4, 26], "600 K": [0.024, 0.24, 2.4, 24], "900 K": [0.023, 0.23, 2.3, 23]}}, "fermi_level_below_the_valence_band_top_eV": {"300 K": [-0.09, -0.03, 0.05, 0.18], "600 K": [-0.26, -0.14, -0.01, 0.16], "900 K": [-0.45, -0.27, -0.09, 0.12]}, "conductivity_mass_in_electron_masses": {"300 K": [0.91, 0.92, 0.99, 1.1], "600 K": [1.1, 1.1, 1.1, 1.1], "900 K": [1.1, 1.1, 1.2, 1.2]}, "seebeck_mass_in_electron_masses": {"300 K": [1.5, 1.6, 1.8, 3.0], "600 K": [2.3, 2.3, 2.4, 2.9], "900 K": [2.7, 2.7, 2.7, 2.9]}, "highest_power_factor_over_relaxation_time_1e10_W_per_m_K2_s": {"300 K": 18, "600 K": 52, "900 K": 83}, "doping_at_that_power_factor_per_cm3": {"300 K": 9e+20, "600 K": 1e+21, "900 K": 1e+21}, "seebeck_coefficient_at_that_power_factor_microvolt_per_K": {"300 K": 89, "600 K": 145, "900 K": 188}, "with_a_coefficient_of_at_least_100_microvolt_per_K": {"highest_power_factor_over_relaxation_time_1e10_W_per_m_K2_s": {"300 K": 18}, "doping_at_that_power_factor_per_cm3": {"300 K": 7e+20}, "seebeck_coefficient_at_that_power_factor_microvolt_per_K": {"300 K": 101}}, "gap_of_these_bands_eV": 1.95}, "structure": {"cell": {"a": 4.385, "c": 7.241}, "sites": [["Ag", "2d", "1/3", "2/3", 0.3764], ["Ba", "1a", 0, 0, 0], ["S", "2d", "1/3", "2/3", 0.7441]], "relaxed_in": "r²SCAN", "starting_structure": "a measured one from the Crystallography Open Database"}, "ground_state": {"method": "r²SCAN", "program": "dft", "energy_above_hull_meV_per_atom": 26, "magnetic_order": "none"}, "notes_on_the_results": {"notes": ["The bands are r²SCAN's, corrected by a fit to HSE06's own levels at 46 k-points. Near the edges the fit misses a point that is left out of it by about 5 meV, on average.", "The bands have a gap of 1.95 eV, against a gap of 1.37 eV in r²SCAN with spin–orbit coupling.", "Within 0.3 eV of their top, the valence bands have maxima at Γ (one valley) and at Γ (one valley, 0.02 eV lower).", "The highest power factor is sought among the dopings of 10¹⁷ to 10²¹ per cm³ that give the coefficient the carriers' own sign, and leave the Fermi level within 0.5 eV of the gap. At 600 and 900 K it is still rising at one of those limits. At 300 K its coefficient is under 100 μV/K in size, so the carriers' own conduction of heat would leave a poor thermoelectric.", "The remaining notes are on the crystal's structure and ground state.", "The crystal lies 26 meV per atom above another structure of this formula, one from our own calculations in space group R-3."], "on_the_method": {"known_error": "In our only tests with gaps over 1 eV in r²SCAN, on three oxides and TiCoSb, whose gaps reach 2.2 eV, it fell short of all 14 measured coefficients, typically by a third."}}, "run_times": {"this_property": ["r²SCAN+SOC single point with band energies, 3 runs (5 atoms, 108 k-points): from 16 s (bands at 12 k-points) to 23 s (bands at 44 k-points) on 4 vCPUs (AMD EPYC), summing to 58 s.", "r²SCAN+SOC single point with band energies (5 atoms, 108 k-points, bands at 72 k-points): 11 s on 16 vCPUs (AMD EPYC).", "Gaussian-process model of a hybrid's correction to the bands, 3 runs: 1 s each on 4 vCPUs (Intel Xeon), summing to 3 s.", "HSE06+SOC single point with band energies, 2 runs (5 atoms, 75 k-points, light settings): 60 s (bands at 15 k-points) and 73 s (bands at 19 k-points) on 16 vCPUs (AMD EPYC).", "BoltzTraP2, band interpolation and Boltzmann transport (5 atoms, 6 bands, 122 irreducible k-points): 6 s on 4 vCPUs (Intel Xeon).", "BoltzTraP2, band interpolation and search for valleys (5 atoms, 6 bands, 122 irreducible k-points): 3 s on 4 vCPUs (Intel Xeon).", "Together these used 43 vCPU-minutes."]}}